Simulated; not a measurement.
{"formula": "Ag4BiP10", "space_group": "R3m", "property": "relaxed structure and formation energy", "method": {"name": "r²SCAN", "program": "dft", "known_error": "On compounds other than oxides and halides in our tests, it missed measured formation enthalpies by 0.06 eV per atom and volumes by 1.6% on average. Its competing phases and elements may have used any of our builds. Put on one zero, their energies agreed within 0.13 meV per atom in nine of ten, but about one magnetic run in fifty ended in another state."}, "notes": ["A learned potential took the relaxation's first steps, and DFT finished it. No distortion of lower symmetry was looked for, except any that an order of spins or orbitals brings, so the crystal may be unstable against one.", "The values with spin–orbit coupling rest on a further run, with no atom moved. All the others leave it out.", "The hull is built from a list of measured and predicted phases of these elements, in the same method. Most of those were relaxed by a learned potential and then loosely by DFT, which in a few left the potential's cell as it was.", "In our tests the cohesive energies of 22 transition metals missed by 0.4 eV per atom on average, and a compound carries its elements' errors in proportion.", "Without spin–orbit coupling, which lowers free atoms of Tl, Pb, Bi and Po, the cohesive energy is too high.", "The states at the Fermi level are averaged over about 0.1 eV.", "A label such as Ag1 counts that element's sites, in the structure's order.", "The formation energy is relative to fcc Ag, rhombohedral Bi and black P (measured enthalpies usually start from red P or else from white P, which lies higher).", "Our list of phases has no other structure of this formula, so none was compared."], "values": {"formation_energy_eV_per_atom": -0.017, "energy_above_hull_meV_per_atom": 33, "cohesive_energy_eV_per_atom": 3.19, "band_gap_eV": 0.0, "states_at_fermi_level_per_eV_per_atom": 0.17, "unenhanced_sommerfeld_coefficient_mJ_per_K2_per_mol_of_atoms": 0.39, "density_g_per_cm3": 5.03, "volume_Å3_per_atom": 20.91, "magnetic_order": "none", "formation_energy_with_spin_orbit_eV_per_atom": -0.011, "band_gap_with_spin_orbit_eV": 0.0, "states_at_fermi_level_with_spin_orbit_per_eV_per_atom": 0.19, "dimensions_of_bonding": 3, "is_polar": true, "nearest_neighbours_Å": {"P–P": 2.18, "Ag–P": 2.48, "Bi–P": 2.81}, "neighbours": {"Ag1": "4 P (3 at 2.48 and 1 at 2.49 Å) [AgP₄ tetrahedron]", "Ag2": "3 P (1 at 2.49 and 2 at 2.52 Å) and 1 Bi at 3.01 Å [AgP₃Bi, with angles of 96, 105, 106 and 143°]", "Bi": "3 P at 2.81 Å and 3 Ag at 3.01 Å", "P1 and P4": "3 P at 2.18 to 2.20 Å and 1 Ag at 2.48 to 2.49 Å", "P2": "2 P at 2.20 Å (110° apart), 1 Ag at 2.49 Å and 1 Bi at 2.81 Å", "P3": "2 P at 2.18 and 2.19 Å (109° apart) and 2 Ag at 2.52 Å"}, "shortest_distances_of_other_pairs_Å": {"Ag–Ag": 3.28}, "lowest_mixture_of_other_formulas": [{"formula": "Ag3P11", "space_group": "Cm", "share_of_atoms": 0.849, "formation_energy_eV_per_atom": -0.06, "structure_is_from": "the Materials Project"}, {"formula": "Ag", "share_of_atoms": 0.085}, {"formula": "Bi", "share_of_atoms": 0.067}], "energy_above_that_mixture_meV_per_atom": 33}, "structure": {"cell": {"a": 7.589, "c": 18.861}, "sites": [["Ag", "3a", 0, 0, 0], ["Ag", "9b", 0.144, 0.856, 0.4624], ["Bi", "3a", 0, 0, 0.5866], ["P", "3a", 0, 0, 0.1318], ["P", "9b", 0.15, 0.85, 0.3302], ["P", "9b", 0.176, 0.824, 0.8357], ["P", "9b", 0.1758, 0.8242, 0.9517]], "relaxed_in": "r²SCAN", "before_relaxation": {"source": "a guess, made by putting other elements into another crystal's structure, and relaxing or resizing it with learned potentials", "space_group": "R3m", "cell": {"a": 7.563, "c": 19.041}, "sites": [["Ag", "3a", 0, 0, 0], ["Ag", "9b", 0.1404, 0.8596, 0.4589], ["Bi", "3a", 0, 0, 0.5814], ["P", "3a", 0, 0, 0.1307], ["P", "9b", 0.1495, 0.8505, 0.3275], ["P", "9b", 0.1762, 0.8238, 0.8337], ["P", "9b", 0.176, 0.824, 0.9482]]}}, "notes_on_the_results": {"notes": ["Through its 4 P, Ag1 shares no corner. Through its 3 P, Ag2 shares corners with 2 Ag (Ag–P–Ag 117°) and 1 Bi. Through its 3 P, Bi shares corners with 3 Ag.", "The relaxed crystal is itself among the listed phases, one built by analogy with a form of Cu₄SnP₁₀.", "No moments survive from a start with parallel spins."]}, "run_times": {"relaxation_and_ground_state": ["The learned potential PET-MAD, first guess at the structure, which DFT may not use (15 atoms): 12 s on 4 vCPUs (AMD EPYC).", "r²SCAN single point, 3 runs (15 atoms): from 13 s (5×5×5 k-mesh, light settings) to 26 s (5×5×5 k-mesh, spin-polarised, light settings) on 4 vCPUs (AMD EPYC), summing to 54 s.", "r²SCAN single point (15 atoms, 7×7×7 k-mesh): 10 s on 16 vCPUs (AMD EPYC).", "r²SCAN relaxation (15 atoms, 5×5×5 k-mesh, 6 steps): 12 s on 16 vCPUs (AMD EPYC).", "r²SCAN single point with band energies (15 atoms, 196 k-points, bands at 101 k-points): 17 s on 16 vCPUs (AMD EPYC).", "r²SCAN single point with density of states (15 atoms, 4×4×4 k-mesh, 8×8×8 k-mesh for the density of states): 10 s on 16 vCPUs (AMD EPYC).", "r²SCAN+SOC single point with density of states (15 atoms, 4×4×4 k-mesh, 8×8×8 k-mesh for the density of states): 34 s on 16 vCPUs (AMD EPYC).", "Together these used 27 vCPU-minutes."]}}